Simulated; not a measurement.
{"formula": "TiFeCo2Ir2Al2", "space_group": "P-4m2", "property": "Bader charges", "method": {"name": "r²SCAN, with Bader's analysis of the density", "program": "our DFT code", "known_error": "In our tests on over 100 crystals, our DFT code's and VASP's mean charges of an element differed by 0.01 e in the median, and by about 0.3 e at most, in perchlorates, where our DFT code's match a calculation with all the electrons."}, "notes": ["A Bader charge is not an oxidation state: in a salt it's usually smaller, and in an alloy it also counts how the atoms share the space.", "Our own script averages the atoms' charges, and gives any maximum of the density on a bond between two like atoms of a non-metal or metalloid to those atoms.", "Electrons between the atoms, as in an electride, count as an atom's unless the density has a maximum there.", "The values leave out spin–orbit coupling.", "The remaining notes are on the crystal's structure and ground state.", "r²SCAN puts the magnetic metals Cr, Fe and Co too low in energy beside many of their compounds, so one that has been made can seem unstable, most of all where that element is among its competing phases.", "r²SCAN can give a metal moments that are too large, or that the real one lacks, and can choose the wrong order."], "structure": {"cell": {"a": 4.206, "c": 5.913}, "sites": [["Ti", "1a", 0, 0, 0], ["Fe", "1c", 0.5, 0.5, 0.5], ["Co", "2g", 0, 0.5, 0.2607], ["Ir", "2g", 0, 0.5, 0.7496], ["Al", "1b", 0.5, 0.5, 0], ["Al", "1d", 0, 0, 0.5]], "relaxed_in": "r²SCAN", "starting_structure": "a calculated one from the Open Quantum Materials Database"}, "values": {"mean_charges_e": {"Ti": 1.52, "Fe": 0.61, "Co": -0.46, "Ir": -2.65, "Al": 2.04}, "mean_basin_volumes_Å3": {"Ti": 8.7, "Fe": 10.2, "Co": 13.4, "Ir": 24.3, "Al": 5.1}}, "ground_state": {"method": "r²SCAN", "program": "our DFT code", "energy_above_hull_meV_per_atom": 38, "magnetic_order": "ferromagnetic"}, "run_times": {"this_property": ["Our DFT code, r²SCAN single point with Bader charges (8 atoms, 810 k-points, spin-polarised): 1.7 min on 4 vCPUs (AMD EPYC)."]}}